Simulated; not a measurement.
{"formula": "Sc3Rh2PdSn3", "space_group": "P-62m", "property": "Bader charges", "method": {"name": "r²SCAN, with Bader's analysis of the density", "program": "our DFT code", "known_error": "In our tests on over 100 crystals, our DFT code's and VASP's mean charges of an element differed by 0.01 e in the median, and by about 0.3 e at most, in perchlorates, where our DFT code's match a calculation with all the electrons."}, "notes": ["A Bader charge is not an oxidation state: in a salt it's usually smaller, and in an alloy it also counts how the atoms share the space.", "Our own script averages the atoms' charges, and gives any maximum of the density on a bond between two like atoms of a non-metal or metalloid to those atoms.", "Electrons between the atoms, as in an electride, count as an atom's unless the density has a maximum there.", "The values leave out spin–orbit coupling."], "values": {"mean_charges_e": {"Sc": 1.57, "Rh": -1.49, "Pd": -1.09, "Sn": -0.22}, "mean_basin_volumes_Å3": {"Sc": 11.2, "Rh": 24.0, "Pd": 20.3, "Sn": 22.5}}, "structure": {"cell": {"a": 7.578, "c": 3.407}, "sites": [["Sc", "3f", 0.3927, 0, 0], ["Rh", "2d", "1/3", "2/3", 0.5], ["Pd", "1a", 0, 0, 0], ["Sn", "3g", 0.7186, 0, 0.5]], "relaxed_in": "r²SCAN", "starting_structure": "a calculated one from the Open Quantum Materials Database"}, "ground_state": {"method": "r²SCAN", "program": "our DFT code", "energy_above_hull_meV_per_atom": 17, "magnetic_order": "none"}, "run_times": {"this_property": ["Our DFT code, r²SCAN single point with Bader charges (9 atoms, 735 k-points): 36 s on 4 vCPUs (AMD EPYC)."]}}